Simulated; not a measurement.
{"formula": "BAs", "crystal": "BAs", "space_group": "F-43m", "property": "how much a point defect lowers the lattice thermal conductivity", "of": {"defect": "F between the atoms", "charge": -1, "unpaired_electrons": 0, "masses_amu": {"F": 19.0}, "1e20_per_cm3_as_percent_of_the_atoms": 0.14}, "series": ["Defects between the atoms in BAs, at a charge of −1, as scatterers of heat", "F between the atoms in BAs, at each charge, as a scatterer of heat", "F between the atoms in different crystals, at a charge of −1, as a scatterer of heat"], "method": {"programs": "VASP 6.6.1 for the forces, phono3py 4.13 for three-phonon scattering and the Boltzmann equation, FourPhonon 1.3 for four-phonon scattering, and our own scripts for the sum over the three lowest branches, isotope scattering (by Tamura's formula), relaxations, force constants and T-matrix", "steps": ["The defect's spin and starting structure were taken from a separate search of ours in VASP, among several structures. By that search's energies in r²SCAN, set against HSE06's band edges, this is its stable charge for Fermi levels from 1.03 to 1.83 eV above the valence-band top, in a gap of 1.83 eV.", "It was relaxed in r²SCAN in supercells of 64 and 216 sites, and from r²SCAN's structure in HSE06 and in PBEsol in 64, each at that method's own lattice constants, in a uniform background charge. Since one k-point can distort a defect in the small supercell, r²SCAN relaxed it there with 4 symmetric ones, and the force that one alone then leaves was taken out of the other two methods' relaxations. Its distances and stretching constants are given for the large supercell in r²SCAN, and for the small one in the other two.", "In each of those, force constants were calculated for the guest and its first neighbours, and for any far-moved or spin-bearing atoms and their neighbours, by moves of ±0.02 Å, with symmetry used for equivalent atoms. HSE06 and PBEsol take the change from the small supercell to the large one from r²SCAN. Further out, to about 9 Å, the change in the force constants comes from the defect's strain and the pure crystal's third-order constants.", "Each phonon's rate of scattering is the T-matrix's, which holds to all orders for one defect in an endless crystal (after Mingo and others, 2010). It's averaged over the defect's orientations, multiplied by the concentration, and added to the phonon's other rates. A rate that is given for a frequency is a weighted mean over the phonons within about 12% of it, each scaled to it as the fourth power (or within about 20% and as the square, for the pure crystal's). So near a sharp resonance it can be far from the rate at that very frequency. Mass and bonds interfere, so their separate parts don't add up to the whole. A resonance here is a frequency at which one scattering channel's phase shift rises through an odd multiple of π/2, where that channel scatters as strongly as it can. It may be sharp or very broad, and is counted only if the shift goes on by at least 0.1π before it falls back. The shifts are found with the crystal's spectrum smoothed over about 0.2% of its highest frequency, so a resonance that needs a sharper feature of that spectrum, such as a flat band's edge, isn't counted. In 200 tests on coarser grids of frequencies and wavevectors, 96% gave the same result within 3%. In the others the lowest resonance moved by up to 60%, or was found on only one grid.", "The pure crystal was relaxed in each method, at 0 K and with no thermal expansion. HSE06's was relaxed in r²SCAN with the hybrid's change in the forces and stress added, as found in a supercell of 64 atoms.", "Its harmonic force constants come from moving each atom by ±0.02 Å, in r²SCAN in a supercell of 216 atoms. HSE06's and PBEsol's are those, plus the method's own difference from r²SCAN in 64 atoms. Each supercell has one k-point, away from Γ, and a cutoff of 420 eV. The dipoles' long-range part has VASP's Born charges in PBEsol, and the electronic permittivity in r²SCAN from our DFT code.", "Its third- and fourth-order constants were fitted to the forces in small, randomly shaken supercells, in r²SCAN and in PBEsol. HSE06 has no fit of its own. It takes r²SCAN's, with the third order multiplied by 1.04, the ratio of the two methods' cubic forces in one shaken supercell.", "The conductivity is the lattice's alone, with three-phonon, four-phonon and natural isotope scattering, and is a mean over directions unless one is named. Relaxation times were summed over a mesh of 29,791 wavevectors, except in the three lowest branches, which our own script summed over 6,000 distinct ones that crowd towards Γ. There the three- and four-phonon rates are interpolated, with the three-phonon ones near Γ calculated on meshes two and four times as fine. For longer waves than were calculated, both are taken to fall as the square of the frequency. What the full solution of the Boltzmann equation adds to the relaxation times' result was taken from a mesh of 9,261 wavevectors, and the tunnelling between branches was added."], "known_error": "This method missed our pass mark against measurements at 300 K. For 11 impurities that give few free carriers, r²SCAN's added thermal resistivity is typically off by a factor of 1.6, either way, where the mark was 1.5. The worst three are off by 2.5 to 3, and the conductivity itself typically by 22%. Of 21 pairs of their samples that differ clearly, 15 are in the right order. A twelfth impurity gave no result. No interstitial is in that check. It's much worse for dopants that give free carriers. For five in Si, 3C-SiC and GaN, the measured added resistivity is typically four times r²SCAN's, and can be far more, probably because the carriers' own scattering is left out. So these values aren't those of a crystal with that many free carriers. The change in the force constants is cut off beyond the nearest atoms, in every method alike. Against r²SCAN's own forces for a frozen sound wave, on ten dopants, that put the bonds' part of the scattering off by about 10% in the middle of the acoustic band, and by a typical factor of 1.5 (2.7 at worst) at the lowest frequencies tested, either way. Against published calculations of 12 defects, r²SCAN's added resistivity is within 40% for nine. For three shallow dopants it's about two to four times smaller than theirs, which we haven't explained."}, "results": {"r²SCAN": {"mean_conductivity_at_300_K_without_free_carriers_W_per_m_K": {"pure": 1450, "1e17 per cm³": 1430, "1e18 per cm³": 1340, "1e19 per cm³": 863, "1e20 per cm³": 276, "1e21 per cm³": 82.8}, "defects_per_cm3_that_lower_it_by": {"a tenth": 1.4e+18, "half": 1.6e+19}, "with_1e20_defects_per_cm3": {"fall_at_300_K_percent": 81, "added_thermal_resistivity_at_300_K_m_K_per_kW": 2.9, "conductivity_at_300_K_with_part_of_the_scattering_W_per_m_K": {"the change of the bonds alone, as if the guest had no mass": 330}, "other_conductivities_W_per_m_K": {"at 200 K": {"pure": 2620, "with_defects": 353}, "at 400 K": {"pure": 882, "with_defects": 233}, "at 600 K": {"pure": 435, "with_defects": 175}, "with boundaries that limit free paths to 20 nm, at 300 K": {"pure": 24.7, "with_defects": 21.9}, "with boundaries that limit free paths to 100 nm, at 300 K": {"pure": 111, "with_defects": 72.5}, "with boundaries that limit free paths to 1000 nm, at 300 K": {"pure": 617, "with_defects": 182}}, "below_which_half_of_the_heat_is_carried_by_relaxation_times_at_300_K": {"frequency_THz": {"pure": 5.7}, "free_path_nm": {"pure": 870}}, "mean_scattering_rates_of_phonons_at_300_K_per_ns": {"1.5 THz": {"by_the_defects": 0.14, "by_their_bonds_alone": 0.12, "in_the_pure_crystal": 3.8}, "2 THz": {"by_the_defects": 0.48, "by_their_bonds_alone": 0.38, "in_the_pure_crystal": 7.9}, "3 THz": {"by_the_defects": 3.2, "by_their_bonds_alone": 1.9, "in_the_pure_crystal": 8.1}, "4 THz": {"by_the_defects": 18, "by_their_bonds_alone": 8.9, "in_the_pure_crystal": 4.7}, "6 THz": {"by_the_defects": 23, "by_their_bonds_alone": 18, "in_the_pure_crystal": 3.8}, "8 THz": {"by_the_defects": 14, "by_their_bonds_alone": 13, "in_the_pure_crystal": 9.2}}}, "lowest_resonance": "none up to 8.8 THz, below which over 90% of the pure crystal's heat is carried", "the_guest's_neighbours": [{"to": "4 As", "distance_Å": 2.13, "stretching_constant_eV_per_Å2": 2.9}, {"to": "6 B", "distance_Å": 2.45, "stretching_constant_eV_per_Å2": 2.5}], "principal_stiffnesses_against_moving_that_atom_alone_eV_per_Å2": {"F": [8.9, 8.9, 8.9]}}, "HSE06": {"mean_conductivity_at_300_K_without_free_carriers_W_per_m_K": {"pure": 1620, "1e17 per cm³": 1600, "1e18 per cm³": 1490, "1e19 per cm³": 946, "1e20 per cm³": 298, "1e21 per cm³": 89.2}, "defects_per_cm3_that_lower_it_by": {"a tenth": 1.4e+18, "half": 1.5e+19}, "with_1e20_defects_per_cm3": {"fall_at_300_K_percent": 82, "added_thermal_resistivity_at_300_K_m_K_per_kW": 2.7, "conductivity_at_300_K_with_part_of_the_scattering_W_per_m_K": {"the change of the bonds alone, as if the guest had no mass": 357}, "other_conductivities_W_per_m_K": {"at 200 K": {"pure": 2810, "with_defects": 381}, "at 400 K": {"pure": 1010, "with_defects": 252}, "at 600 K": {"pure": 505, "with_defects": 192}, "with boundaries that limit free paths to 20 nm, at 300 K": {"pure": 25.3, "with_defects": 22.4}, "with boundaries that limit free paths to 100 nm, at 300 K": {"pure": 114, "with_defects": 75.2}, "with boundaries that limit free paths to 1000 nm, at 300 K": {"pure": 657, "with_defects": 194}}, "below_which_half_of_the_heat_is_carried_by_relaxation_times_at_300_K": {"frequency_THz": {"pure": 5.8}, "free_path_nm": {"pure": 960}}, "mean_scattering_rates_of_phonons_at_300_K_per_ns": {"1.5 THz": {"by_the_defects": 0.13, "by_their_bonds_alone": 0.1, "in_the_pure_crystal": 3.2}, "2 THz": {"by_the_defects": 0.42, "by_their_bonds_alone": 0.32, "in_the_pure_crystal": 6.8}, "3 THz": {"by_the_defects": 2.8, "by_their_bonds_alone": 1.6, "in_the_pure_crystal": 7.6}, "4 THz": {"by_the_defects": 16, "by_their_bonds_alone": 7.8, "in_the_pure_crystal": 4.7}, "6 THz": {"by_the_defects": 24, "by_their_bonds_alone": 19, "in_the_pure_crystal": 3.5}, "8 THz": {"by_the_defects": 13, "by_their_bonds_alone": 12, "in_the_pure_crystal": 8.4}}}, "lowest_resonance": "none up to 8.9 THz, below which over 90% of the pure crystal's heat is carried", "the_guest's_neighbours": [{"to": "4 As", "distance_Å": 2.12, "stretching_constant_eV_per_Å2": 3.2}, {"to": "6 B", "distance_Å": 2.44, "stretching_constant_eV_per_Å2": 2.7}], "principal_stiffnesses_against_moving_that_atom_alone_eV_per_Å2": {"F": [9.3, 9.3, 9.3]}}, "PBEsol": {"mean_conductivity_at_300_K_without_free_carriers_W_per_m_K": {"pure": 1250, "1e17 per cm³": 1240, "1e18 per cm³": 1170, "1e19 per cm³": 780, "1e20 per cm³": 260, "1e21 per cm³": 79.2}, "defects_per_cm3_that_lower_it_by": {"a tenth": 1.6e+18, "half": 1.8e+19}, "with_1e20_defects_per_cm3": {"fall_at_300_K_percent": 79, "added_thermal_resistivity_at_300_K_m_K_per_kW": 3.1, "conductivity_at_300_K_with_part_of_the_scattering_W_per_m_K": {"the change of the bonds alone, as if the guest had no mass": 310}, "other_conductivities_W_per_m_K": {"at 200 K": {"pure": 2250, "with_defects": 337}, "at 400 K": {"pure": 770, "with_defects": 217}, "at 600 K": {"pure": 382, "with_defects": 161}, "with boundaries that limit free paths to 20 nm, at 300 K": {"pure": 24.3, "with_defects": 21.2}, "with boundaries that limit free paths to 100 nm, at 300 K": {"pure": 108, "with_defects": 68.9}, "with boundaries that limit free paths to 1000 nm, at 300 K": {"pure": 569, "with_defects": 169}}, "below_which_half_of_the_heat_is_carried_by_relaxation_times_at_300_K": {"frequency_THz": {"pure": 5.4}, "free_path_nm": {"pure": 840}}, "mean_scattering_rates_of_phonons_at_300_K_per_ns": {"1.5 THz": {"by_the_defects": 0.18, "by_their_bonds_alone": 0.15, "in_the_pure_crystal": 3.5}, "2 THz": {"by_the_defects": 0.62, "by_their_bonds_alone": 0.48, "in_the_pure_crystal": 7.3}, "3 THz": {"by_the_defects": 4.6, "by_their_bonds_alone": 2.6, "in_the_pure_crystal": 6.9}, "4 THz": {"by_the_defects": 25, "by_their_bonds_alone": 13, "in_the_pure_crystal": 4.9}, "6 THz": {"by_the_defects": 20, "by_their_bonds_alone": 16, "in_the_pure_crystal": 4.0}, "8 THz": {"by_the_defects": 21, "by_their_bonds_alone": 19, "in_the_pure_crystal": 11}}}, "lowest_resonance": "none up to 8.4 THz, below which over 90% of the pure crystal's heat is carried", "the_guest's_neighbours": [{"to": "4 As", "distance_Å": 2.13, "stretching_constant_eV_per_Å2": 3.4}, {"to": "6 B", "distance_Å": 2.44, "stretching_constant_eV_per_Å2": 2.4}], "principal_stiffnesses_against_moving_that_atom_alone_eV_per_Å2": {"F": [8.7, 8.7, 8.7]}}}, "agreement": "At 300 K, 1e20 of these defects per cm³ lower the mean conductivity by 81% in r²SCAN, 82% in HSE06 and 79% in PBEsol. So the methods agree closely on the added resistivity, whose largest value is 1.11 times the smallest. None of them has a resonance in the range that was searched.", "structure": {"host": {"cell_in_Å": {"r²SCAN": {"a": 4.787}, "HSE06": {"a": 4.768}, "PBEsol": {"a": 4.778}}, "sites_in_r²SCAN": [["B", "4a", 0.0, 0.0, 0.0], ["As", "4c", 0.25, 0.25, 0.25]], "starting_structure": "a measured one from the Crystallography Open Database"}, "the_guest's_place_in_r²SCAN_as_fractions_of_the_cell": [0.5, 0.0, 0.0], "nearby_atoms_in_r²SCAN_in_Å_from_the_guest_with_x_along_a_and_y_in_the_plane_of_a_and_b": [["F", 0.0, 0.0, 0.0], ["As", -1.23, 1.23, 1.23], ["As", 1.23, -1.23, 1.23], ["As", -1.23, -1.23, -1.23], ["As", 1.23, 1.23, -1.23], ["B", -2.45, 0.0, 0.0], ["B", 0.0, 2.45, 0.0], ["B", 0.0, 0.0, 2.45], ["B", 0.0, -2.45, 0.0], ["B", 2.45, 0.0, 0.0], ["B", 0.0, 0.0, -2.45]]}, "notes": {"on all the methods": ["These values are for this defect alone, spread at random, with no clusters or precipitates. The higher concentrations may be far more than the crystal can dissolve.", "A charged defect comes with free carriers or with other defects that balance its charge, and their own scattering is left out, as is any heat that carriers conduct. For a shallow dopant, the free carriers can scatter more than the dopant does.", "Spin–orbit coupling is left out.", "In r²SCAN, the added resistivity at 1e20 per cm³ changes by 2.5% without the finest mesh of wavevectors, by relaxation times.", "The pure crystal's own force constants and scattering rates were calculated once beforehand, in 80 core-hours, which the runs below leave out.", "VASP prints its BRMIX warning once in a charged cell's first, rough run, since that starts from neutral atoms' density. That one is harmless."]}, "run_times": ["r²SCAN relaxation in VASP, 2 runs (65 to 217 atoms): 216 to 645 s each on 32 vCPUs (AMD EPYC).", "r²SCAN relaxation in VASP (65 atoms): 76 s on 16 vCPUs (AMD EPYC).", "r²SCAN force constants in VASP (65 atoms): 662 s on 16 vCPUs (Intel Xeon).", "the change in the force constants, and the supercell's stability, 4 runs: 1 to 2 s each on 4 vCPUs (AMD EPYC, Intel Xeon).", "r²SCAN force constants in VASP, 2 runs (217 atoms): 754 to 1,478 s each on 32 vCPUs (AMD EPYC).", "the T-matrix, and the Boltzmann equation in phono3py, 3 runs: 238 to 388 s each on 16 vCPUs (AMD EPYC, Intel Xeon).", "the scattering's phase shifts, for any resonances, 3 runs: 80 to 92 s each on 16 vCPUs (AMD EPYC, Intel Xeon).", "HSE06 relaxation in VASP (65 atoms): 284 s on 16 vCPUs (AMD EPYC).", "HSE06 force constants in VASP (65 atoms): 1,572 s on 16 vCPUs (AMD EPYC).", "PBEsol relaxation in VASP (65 atoms): 61 s on 16 vCPUs (AMD EPYC).", "PBEsol force constants in VASP (65 atoms): 192 s on 16 vCPUs (Intel Xeon)."]}